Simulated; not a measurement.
{"material": "amorphous In₅₆Al₂₄Si₂₀ oxide", "family": "amorphous oxide semiconductors", "design": {"base": "In", "second": "Al", "second_percent": 24, "third": "Si", "third_percent": 20, "fourth": null, "fourth_percent": 0}, "nominal_atomic_percent": {"Al": 9.23, "In": 21.54, "O": 61.54, "Si": 7.69}, "method": "One cell of this glass, which learned potentials quenched from the melt and DFT then relaxed. One cell's values scatter about the glass's. Springs kept the hot anions from pairing. So fast a quench leaves more disorder than a real glass has, and the composition may really crystallise or unmix. VASP then calculated the cells in r²SCAN+rVV10 at one k-point, without spin. A cell counts as relaxed if no force is over 0.15 eV/Å. A learned potential proposes how the ions follow a strain or a field, and directions in which it slides are pinned. That can leave one cell's modulus a fifth too high. The moduli are Voigt's averages, an upper bound. Neighbours are counted within 1.32 times the cation's usual distance to its three nearest anions, and their means are over the cations. The mean bond length averages each kind of bond's median. The formation energy is from the elements' crystals and molecules, whose runs had their own cutoff and k-meshes, with no correction. The electrons' responses are plain r²SCAN's. The spectrum is of independent electrons on a finer mesh, with the empty bands raised by HSE06's shift. Tauc's line is fitted where α is 30,000 to 200,000 per cm, and no gap is given where it ends well below the cells' lowest transitions. The index is at 633 nm, from ε∞ in a finite field, with that spectrum's dispersion.", "check_against_measurements": {"summary": "Against measurements on dense films and bulk glasses of oxides and oxynitrides, this method's mean error, and its root-mean-square error in a change, were: density 1% low and 5% (45 cases); Young's modulus 18% low and 21% (29 cases); index 1% high and 3% (34 cases); dielectric constant κ 3% low and 37% (76 cases); Tauc gap 13% low and 23% (31 cases, and 1 with no value). Over amorphous materials of all sorts, they were 1% high and 2% for 50 bond lengths, and 1% high and 13% for 53 coordination numbers. No formation energy or thermal conductivity was compared.", "properties": {"density": {"bar": "met", "least_change_taken_as_resolved": "12%"}, "Young's modulus": {"bar": "missed, with an error in a change of 21% (23% among films), against a bar of 11% and 64% for predicting no change", "least_change_taken_as_resolved": "26%"}, "refractive index": {"bar": "missed, with an error in a change of 4.1% among films, against a bar of 3.5% and 19% for predicting no change", "least_change_taken_as_resolved": "7%"}, "dielectric constant κ": {"bar": "missed, with an error in a change of 37% (45% among films), against a bar of 15% and 90% for predicting no change", "least_change_taken_as_resolved": "57%"}, "mean bond length": {"bar": "missed, with an error in a change of 2.7% among films, against a bar of 2% and 22% for predicting no change", "least_change_taken_as_resolved": "4%"}, "mean coordination number": {"bar": "missed, with an error in a change of 13% (15% among films), against a bar of 10% and 69% for predicting no change", "least_change_taken_as_resolved": "17%"}}}, "atoms_in_the_cell": {"Al": 9, "In": 21, "O": 59, "Si": 7}, "density_g_per_cm3": 5.268, "youngs_modulus_gpa": 104.245, "mean_coordination": 5.027, "mean_bond_length_angstrom": 1.992, "formation_energy_ev_per_atom": -2.363, "static_dielectric_constant": 11.562, "refractive_index": 1.879, "bulk_modulus_gpa": 84.936, "shear_modulus_gpa": 40.235, "electronic_dielectric_constant": 3.417, "hse06_gap_between_levels_at_gamma_ev": 3.167, "failures": [], "structure_from_the_learned_potential": {"cubic_cell_side_angstrom": 10.641, "positions_angstrom": {"Al": [[7.478, 4.65, 0.769], [1.669, 7.118, 1.567], [9.672, 0.579, 5.094], [5.054, 5.269, 9.316], [1.845, 10.141, 5.091], [2.309, 9.793, 2.084], [5.049, 3.37, 0.672], [9.392, 3.231, 4.758], [6.951, 6.734, 3.151]], "In": [[4.999, 5.529, 5.989], [0.938, 9.924, 7.808], [6.313, 3.799, 3.835], [9.309, 1.718, 8.717], [1.279, 1.796, 3.068], [8.434, 8.462, 8.102], [1.693, 6.547, 5.02], [9.92, 5.499, 2.55], [10.43, 9.913, 10.532], [4.017, 7.977, 8.108], [6.537, 2.146, 6.525], [5.947, 0.581, 9.769], [4.719, 6.975, 1.179], [5.394, 0.52, 2.527], [8.428, 1.964, 1.682], [2.547, 1.445, 10.162], [8.743, 6.35, 5.549], [10.098, 8.717, 2.929], [10.542, 4.559, 10.223], [4.518, 8.573, 4.461], [2.565, 3.993, 8.391]], "O": [[2.798, 10.254, 6.689], [1.818, 1.425, 5.148], [8.711, 7.169, 3.487], [10.328, 7.902, 8.797], [3.103, 8.288, 1.473], [4.45, 3.731, 2.452], [5.116, 0.693, 6.27], [8.379, 6.286, 7.607], [9.568, 1.217, 0.154], [1.364, 3.134, 9.925], [9.775, 1.919, 3.53], [2.935, 5.777, 1.753], [0.829, 8.808, 1.352], [5.179, 3.515, 5.558], [9.154, 3.817, 8.51], [7.995, 0.495, 5.854], [0.161, 6.716, 6.397], [0.815, 1.481, 7.838], [7.377, 5.095, 2.497], [6.805, 5.907, 4.852], [9.276, 3.924, 1.258], [9.947, 4.84, 4.511], [7.174, 1.551, 8.446], [1.674, 10.228, 9.7], [3.739, 10.246, 3.233], [6.32, 9.625, 4.152], [5.193, 7.042, 3.231], [1.722, 3.764, 2.882], [8.917, 9.125, 1.107], [6.832, 7.641, 1.453], [5.747, 5.153, 0.451], [3.258, 5.332, 4.399], [7.186, 8.894, 9.659], [7.98, 8.486, 6.05], [4.614, 10.03, 8.559], [9.534, 10.271, 8.539], [6.855, 2.968, 0.559], [6.54, 10.297, 0.965], [10.131, 2.18, 5.94], [2.034, 0.814, 1.436], [1.039, 5.571, 8.717], [6.827, 1.86, 3.069], [0.342, 6.125, 0.863], [3.577, 1.734, 8.276], [8.312, 5.569, 10.124], [1.682, 3.692, 6.55], [4.899, 7.62, 6.288], [1.086, 10.227, 3.438], [2.478, 8.457, 4.842], [0.193, 10.069, 5.851], [4.609, 1.537, 0.538], [4.729, 7.012, 9.732], [4.068, 3.882, 9.909], [3.961, 5.483, 7.801], [1.985, 7.912, 7.754], [7.793, 3.313, 5.319], [6.48, 4.675, 8.366], [0.788, 6.982, 3.212], [8.899, 9.99, 3.986]], "Si": [[8.033, 5.038, 8.604], [3.098, 4.618, 2.892], [1.094, 2.225, 6.418], [7.642, 9.742, 5.051], [7.392, 8.905, 0.631], [0.692, 6.938, 7.968], [4.015, 0.437, 7.392]]}}, "structure_relaxed_by_dft": {"cubic_cell_side_angstrom": 10.615, "positions_angstrom": {"Al": [[7.456, 4.614, 0.77], [1.676, 7.101, 1.554], [9.653, 0.581, 5.062], [5.027, 5.241, 9.285], [1.857, 10.099, 5.047], [2.306, 9.767, 2.069], [5.03, 3.34, 0.668], [9.376, 3.239, 4.754], [6.937, 6.709, 3.147]], "In": [[4.991, 5.516, 5.99], [0.962, 9.928, 7.764], [6.3, 3.786, 3.839], [9.311, 1.714, 8.686], [1.274, 1.796, 3.036], [8.4, 8.459, 8.091], [1.656, 6.471, 5.024], [9.923, 5.466, 2.542], [10.414, 9.845, 10.484], [3.999, 7.98, 8.104], [6.538, 2.167, 6.535], [5.975, 0.559, 9.764], [4.725, 6.949, 1.166], [5.362, 0.529, 2.572], [8.4, 1.926, 1.675], [2.577, 1.45, 10.131], [8.718, 6.353, 5.547], [10.069, 8.682, 2.913], [10.506, 4.548, 10.19], [4.489, 8.531, 4.466], [2.538, 3.97, 8.351]], "O": [[2.823, 10.232, 6.637], [1.822, 1.431, 5.107], [8.694, 7.143, 3.475], [10.256, 7.846, 8.854], [3.124, 8.276, 1.46], [4.424, 3.696, 2.44], [5.159, 0.682, 6.256], [8.324, 6.291, 7.597], [9.523, 1.171, 0.145], [1.337, 3.11, 9.897], [9.744, 1.925, 3.523], [2.937, 5.761, 1.725], [0.844, 8.776, 1.339], [5.156, 3.501, 5.557], [9.131, 3.816, 8.471], [7.98, 0.517, 5.835], [0.136, 6.733, 6.413], [0.845, 1.502, 7.798], [7.35, 5.07, 2.492], [6.789, 5.901, 4.851], [9.245, 3.902, 1.254], [9.957, 4.844, 4.521], [7.182, 1.568, 8.45], [1.684, 10.212, 9.663], [3.692, 10.226, 3.269], [6.282, 9.61, 4.136], [5.182, 7.016, 3.222], [1.68, 3.778, 2.855], [8.91, 9.084, 1.107], [6.827, 7.601, 1.441], [5.73, 5.115, 0.439], [3.253, 5.305, 4.379], [7.158, 8.952, 9.652], [7.952, 8.479, 6.032], [4.595, 10.032, 8.557], [9.531, 10.245, 8.485], [6.837, 2.932, 0.558], [6.541, 10.283, 1.037], [10.108, 2.175, 5.925], [2.052, 0.818, 1.424], [1.036, 5.552, 8.697], [6.814, 1.859, 3.087], [0.34, 6.115, 0.844], [3.564, 1.766, 8.21], [8.269, 5.548, 10.103], [1.657, 3.732, 6.489], [4.896, 7.605, 6.296], [1.065, 10.193, 3.412], [2.452, 8.392, 4.849], [0.202, 10.048, 5.814], [4.606, 1.513, 0.526], [4.747, 6.989, 9.695], [4.037, 3.854, 9.887], [3.929, 5.462, 7.783], [1.959, 7.916, 7.792], [7.785, 3.348, 5.335], [6.447, 4.644, 8.325], [0.798, 6.953, 3.202], [8.864, 9.974, 3.957]], "Si": [[7.998, 5.027, 8.578], [3.085, 4.601, 2.873], [1.103, 2.244, 6.37], [7.609, 9.741, 5.034], [7.374, 8.895, 0.658], [0.669, 6.937, 7.988], [4.029, 0.45, 7.357]]}}, "run_times": ["melt and quench on the learned potential PET-MAD-S 1.6 (with VASP's single points, to correct its pressure), 6 runs (96 to 99 atoms): 2,332 to 4,196 s each on 16 vCPUs (AMD EPYC, Intel Xeon).", "r²SCAN+rVV10 relaxation in VASP, 6 runs (96 to 99 atoms): 728 to 4,050 s each on 16 vCPUs (AMD EPYC, Intel Xeon).", "r²SCAN response to a field in VASP, 4 runs (96 to 99 atoms): 1,357 to 3,162 s each on 16 vCPUs (AMD EPYC, Intel Xeon).", "r²SCAN+rVV10 force constants in VASP, 4 runs (96 to 99 atoms): 446 to 1,304 s each on 16 vCPUs (AMD EPYC).", "r²SCAN+rVV10 elastic constants in VASP, 6 runs (96 to 99 atoms): 1,106 to 1,708 s each on 16 vCPUs (AMD EPYC, Intel Xeon).", "HSE06 levels in VASP, 4 runs (96 to 99 atoms): 187 to 370 s each on 16 vCPUs (AMD EPYC).", "r²SCAN optical spectrum in VASP, 4 runs (96 to 99 atoms): 856 to 1,645 s each on 16 vCPUs (AMD EPYC, Intel Xeon)."]}